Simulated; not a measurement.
{"formula": "CaCu4Au", "space_group": "F-43m", "property": "plasma frequency and Fermi velocity", "method": {"name": "r²SCAN", "program": "The DFT code and BoltzTraP2 26.3.1", "known_error": "In our tests on 28 metals, its plasma frequencies missed the measured ones by 13% in the median and were mostly too high, most of all in the magnets Fe and FeSn, at 1.7 and 2.6 times the measured."}, "notes": ["BoltzTraP2 interpolated the bands from 195 irreducible k-points. The sums over the Fermi surface are at 300 K, without spin–orbit coupling. The plasma frequency is Drude's, unscreened. All electrons are taken to have one mean free path λ, which isn't calculated. Correlations that make electrons heavier are left out."], "values": {"plasma_frequency_eV": 5.39, "rms_fermi_velocity_1e5_m_per_s": 6.08, "resistivity_times_mean_free_path_1e-16_ohm_m2": 12.1}, "structure": {"cell": {"a": 7.083}, "sites": [["Ca", "4a", 0, 0, 0], ["Cu", "16e", 0.6242, 0.6242, 0.6242], ["Au", "4c", 0.25, 0.25, 0.25]], "relaxed_in": "r²SCAN", "starting_structure": "a calculated one from the Alexandria database"}, "ground_state": {"method": "r²SCAN", "program": "dft", "energy_above_hull_meV_per_atom": 77, "magnetic_order": "none"}, "notes_on_the_results": {"notes": ["On their own k-mesh, these sums have 0.44 states per eV and atom at the Fermi level."]}, "run_times": {"this_property": ["r²SCAN single point with band energies, 5 runs (6 atoms, 8×8×8 k-mesh): from 7 s (bands at 35 k-points) to 40 s (bands at 320 k-points) on 4 vCPUs (AMD EPYC), summing to 1.7 min.", "BoltzTraP2, band interpolation and Boltzmann transport, 3 runs (6 atoms, 4 bands): from 8 s (195 irreducible k-points) to 13 s (35 irreducible k-points) on 4 vCPUs (AMD EPYC), summing to 30 s.", "Together these used 8.7 vCPU-minutes."]}}